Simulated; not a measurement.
{"formula": "MnNiPtGa", "space_group": "F-43m", "property": "relaxed structure and formation energy", "method": {"name": "r²SCAN", "program": "our DFT code", "known_error": "On magnetic metals in our tests, it missed measured formation enthalpies by 0.08 eV per atom and volumes by 2% on average. Its competing phases and elements may have used any of our builds. Put on one zero, their energies agreed within 0.13 meV per atom in nine of ten, but about one magnetic run in fifty ended in another state."}, "notes": ["A learned potential took the relaxation's first steps, and DFT finished it. No distortion of lower symmetry was looked for, except any that an order of spins or orbitals brings, so the crystal may be unstable against one.", "The values with spin–orbit coupling rest on a further run, with no atom moved and the spins started along c. All the others leave it out. In our tests on six compounds, our DFT code and VASP differed by 0.01 eV per atom on average in the coupling's effect on the formation energy.", "The hull is built from a list of measured and predicted phases of these elements, in the same method. Most of those were relaxed by a learned potential and then loosely by DFT, which in a few left the potential's cell as it was.", "In our tests the cohesive energies of 22 transition metals missed by 0.4 eV per atom on average, and a compound carries its elements' errors in proportion.", "The states at the Fermi level are averaged over about 0.1 eV.", "Our list of phases has no other structure of this formula, so none was compared.", "r²SCAN can give a metal moments that are too large, or that the real one lacks, and can choose the wrong order."], "caution": "Some of these results are doubtful; see the notes after them.", "values": {"formation_energy_eV_per_atom": -0.513, "energy_above_hull_meV_per_atom": 68, "cohesive_energy_eV_per_atom": 4.61, "band_gap_eV": 0.0, "states_at_fermi_level_per_eV_per_atom": 0.67, "unenhanced_sommerfeld_coefficient_mJ_per_K2_per_mol_of_atoms": 1.59, "density_g_per_cm3": 11.6, "volume_Å3_per_atom": 13.55, "magnetic_order": "ferromagnetic", "kind_of_order_is_decided_in_this_method": true, "net_moment_μB_per_formula_unit": 4.71, "formation_energy_with_spin_orbit_eV_per_atom": -0.502, "band_gap_with_spin_orbit_eV": 0.0, "states_at_fermi_level_with_spin_orbit_per_eV_per_atom": 0.66, "dimensions_of_bonding": 3, "is_polar": false, "nearest_neighbours_Å": {"Mn–Ni": 2.6, "Ni–Ga": 2.6, "Pt–Ga": 2.6}, "neighbours": {"Mn": "4 Ni at 2.60 Å, 4 Pt at 2.60 Å and 6 Ga at 3.00 Å", "Ni": "4 Ga at 2.60 Å, 4 Mn at 2.60 Å and 6 Pt at 3.00 Å", "Pt": "4 Ga at 2.60 Å, 4 Mn at 2.60 Å and 6 Ni at 3.00 Å", "Ga": "4 Ni at 2.60 Å, 4 Pt at 2.60 Å and 6 Mn at 3.00 Å"}, "lowest_mixture_of_other_formulas": [{"formula": "NiGa", "space_group": "P6/mmm", "share_of_atoms": 0.5, "formation_energy_eV_per_atom": -0.402, "structure_is_by_analogy": true}, {"formula": "MnPt", "space_group": "P4/mmm", "share_of_atoms": 0.5, "formation_energy_eV_per_atom": -0.76, "structure_is_from": "the Materials Project"}], "energy_above_that_mixture_meV_per_atom": 68}, "structure": {"cell": {"a": 6.007}, "sites": [["Mn", "4a", 0, 0, 0], ["Ni", "4c", 0.25, 0.25, 0.25], ["Pt", "4d", 0.75, 0.75, 0.75], ["Ga", "4b", 0.5, 0.5, 0.5]], "relaxed_in": "r²SCAN", "before_relaxation": {"source": "a calculated one from the Open Quantum Materials Database", "space_group": "F-43m", "cell": {"a": 6.034}, "sites": [["Mn", "4a", 0, 0, 0], ["Ni", "4c", 0.25, 0.25, 0.25], ["Pt", "4d", 0.75, 0.75, 0.75], ["Ga", "4b", 0.5, 0.5, 0.5]]}}, "notes_on_the_results": {"notes": ["In a separate calculation of its elastic constants at 0 K, a strain lowered the structure's energy, so it came out mechanically unstable. These values are for it undistorted.", "The formation energy is relative to antiferromagnetic δ-Mn (lower in r²SCAN than its usual form), ferromagnetic fcc Ni, fcc Pt and α-Ga.", "The NiGa in the mixture lies 41 meV per atom below a measured form, which is in space group Pm-3m (COD 1523760)."]}, "run_times": {"relaxation_and_ground_state": ["The learned potential PET-OMat, first guess at the structure, which DFT may not use (4 atoms): 6 s on 4 vCPUs (AMD EPYC).", "Our DFT code, r²SCAN single point, 9 runs (spin-polarised): from 7 s (4 atoms, 9×9×9 k-mesh, light settings) to 49 s (16 atoms, 216 k-points, light settings) on 4 vCPUs (Intel Xeon), summing to 2.5 min.", "Our DFT code, r²SCAN single point (16 atoms, 256 k-points, spin-polarised, light settings): 10 s on 16 vCPUs (Intel Xeon).", "Our DFT code, r²SCAN relaxation (4 atoms, 9×9×9 k-mesh, spin-polarised, 5 steps): 13 s on 4 vCPUs (Intel Xeon).", "Our DFT code, r²SCAN relaxation, 2 runs (spin-polarised, 4 steps): 6 s (4 atoms, 16×16×16 k-mesh) and 8 s (8 atoms, 392 k-points) on 16 vCPUs.", "Our DFT code, r²SCAN single point with band energies (4 atoms, 16×16×16 k-mesh, bands at 145 k-points, spin-polarised): 26 s on 4 vCPUs (Intel Xeon).", "Our DFT code, r²SCAN single point with density of states (4 atoms, 14×14×14 k-mesh, spin-polarised): 31 s on 4 vCPUs (Intel Xeon).", "Our DFT code, r²SCAN+SOC single point with density of states (4 atoms, 14×14×14 k-mesh): 31 s on 16 vCPUs (Intel Xeon).", "Together these used 30 vCPU-minutes."]}}